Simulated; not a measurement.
{"formula": "Pr3NiGa10", "space_group": "Pmmm", "property": "relaxed structure and formation energy", "method": {"name": "r²SCAN", "program": "our DFT code", "known_error": "On compounds of trivalent lanthanides with 4f in the core in our tests, it missed measured volumes by 1.5% and five formation enthalpies by 0.1 eV per atom on average. Its competing phases and elements may have used one too. Put on one zero, their energies agreed within 0.13 meV per atom in nine of ten, but about one magnetic run in fifty ended in another state."}, "notes": ["A learned potential took the relaxation's first steps, and DFT finished it. No distortion of lower symmetry was looked for, except any that an order of spins or orbitals brings, so the crystal may be unstable against one.", "The hull is built from a list of measured and predicted phases of these elements, in the same method. Most of those were relaxed by a learned potential and then loosely by DFT, which in a few left the potential's cell as it was.", "The states at the Fermi level are averaged over about 0.1 eV.", "A label such as Pr1 counts that element's sites, in the structure's order.", "The formation energy is relative to double hcp Pr, ferromagnetic fcc Ni and α-Ga.", "Our list of phases has no other structure of this formula, so none was compared.", "Pr is calculated as trivalent, with its 4f electrons held in the core, so their moment and levels are left out. Its PAW file is pslibrary's, regenerated with an added f projector that was set by agreement with VASP.", "Holding 4f in the core leaves false steps in formation energy from one lanthanide to the next. The energy above the hull mostly cancels these steps. A frozen 4f shell overstates the lanthanides' contraction. In our r²SCAN tests against measured cells, insulators' volumes were typically 2% too large with Pr or Nd and 1 to 2% too small with Dy to Tm, against 0.5% too large with Y, La or Lu."], "values": {"formation_energy_eV_per_atom": -0.645, "energy_above_hull_meV_per_atom": 0, "band_gap_eV": 0.0, "states_at_fermi_level_per_eV_per_atom": 0.25, "unenhanced_sommerfeld_coefficient_mJ_per_K2_per_mol_of_atoms": 0.59, "density_g_per_cm3": 7.05, "volume_Å3_per_atom": 19.82, "magnetic_order_without_4f_moments": "none", "dimensions_of_bonding": 3, "is_polar": false, "nearest_neighbours_Å": {"Ga–Ga": 2.42, "Ni–Ga": 2.48, "Pr–Ga": 3.18}, "neighbours": {"Pr1": "12 Ga (4 at 3.22 and 8 at 3.26 Å)", "Pr2": "14 Ga at 3.18 to 3.37 Å", "Ni": "8 Ga (4 at 2.48 and 4 at 2.49 Å) [cube]", "Ga1 and Ga5": "2 Ni at 2.48 to 2.49 Å, 7 Ga (3 at 2.55 to 2.61 and 4 at 3.02 Å) and 2 Pr at 3.28 to 3.29 Å", "Ga2 and Ga4": "3 Ga at 2.42 to 2.46 Å and 6 Pr at 3.22 to 3.37 Å", "Ga3": "5 Ga (1 at 2.42, 2 at 2.60 and 2 at 2.61 Å) and 4 Pr at 3.18 Å"}, "shortest_distances_of_other_pairs_Å": {"Pr–Ni": 3.77}, "lowest_mixture_of_other_formulas": [{"formula": "Pr3Ga8", "space_group": "Immm", "share_of_atoms": 0.714, "formation_energy_eV_per_atom": -0.698, "structure_is_from": "Alexandria"}, {"formula": "PrNiGa6", "space_group": "P4/mmm", "share_of_atoms": 0.156, "formation_energy_eV_per_atom": -0.482, "structure_is_by_analogy": true}, {"formula": "Ni2Ga3", "space_group": "P-3m1", "share_of_atoms": 0.13, "formation_energy_eV_per_atom": -0.426, "structure_is_from": "the Materials Project"}], "energy_above_that_mixture_meV_per_atom": -15}, "structure": {"cell": {"a": 4.263, "b": 4.282, "c": 15.202}, "sites": [["Pr", "1a", 0, 0, 0], ["Pr", "2s", 0.5, 0, 0.2518], ["Ni", "1d", 0.5, 0, 0.5], ["Ga", "2q", 0, 0, 0.4161], ["Ga", "2r", 0, 0.5, 0.1583], ["Ga", "2r", 0, 0.5, 0.3177], ["Ga", "2t", 0.5, 0.5, 0.0809], ["Ga", "2t", 0.5, 0.5, 0.4159]], "relaxed_in": "r²SCAN", "before_relaxation": {"source": "a calculated one from the Materials Project", "space_group": "Pmmm", "cell": {"a": 4.257, "b": 4.278, "c": 15.212}, "sites": [["Pr", "1a", 0, 0, 0], ["Pr", "2s", 0.5, 0, 0.2519], ["Ni", "1d", 0.5, 0, 0.5], ["Ga", "2q", 0, 0, 0.4162], ["Ga", "2r", 0, 0.5, 0.1584], ["Ga", "2r", 0, 0.5, 0.3175], ["Ga", "2t", 0.5, 0.5, 0.0807], ["Ga", "2t", 0.5, 0.5, 0.416]]}}, "notes_on_the_results": {"notes": ["The relaxed crystal is itself among the listed phases, one from the Materials Project, and the Materials Project or the COD lists a sample in its space group.", "No moments survive from a start with parallel spins."]}, "run_times": {"relaxation_and_ground_state": ["The learned potential PET-OMat, first guess at the structure, which DFT may not use (14 atoms): 9 s on 4 vCPUs (Intel Xeon).", "Our DFT code, r²SCAN single point, 3 runs (14 atoms): from 16 s (112 k-points, light settings) to 27 s (32 k-points, spin-polarised) on 4 vCPUs (AMD EPYC), summing to 69 s.", "Our DFT code, r²SCAN single point (14 atoms, 324 k-points): 13 s on 16 vCPUs (AMD EPYC).", "Our DFT code, r²SCAN relaxation, 2 runs (14 atoms): 16 s (140 k-points, 5 steps) and 21 s (324 k-points, 4 steps) on 16 vCPUs (AMD EPYC).", "Our DFT code, r²SCAN single point with band energies (14 atoms, 168 k-points, bands at 174 k-points): 16 s on 16 vCPUs (AMD EPYC).", "Together these used 23 vCPU-minutes."]}}